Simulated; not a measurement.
{"formula": "Sr4Pd2Ag5", "space_group": "P2/m", "property": "orbital make-up of the electronic states", "method": {"name": "r²SCAN, with Löwdin's projections of the states", "program": "our DFT code", "known_error": "In our tests on 61 crystals, our DFT code and VASP agreed within 0.05 eV on a centre and 1 point on a share nine times in ten, but another choice of orbitals often changes a share by 10 to 60% of itself, and typically moves a centre by 0.1 eV, or by 0.3 for an early metal's d and 0.7 for a metal's p."}, "notes": ["Our DFT code projects the states on free atoms' orbitals, made orthogonal by Löwdin's method, and our own script averages over energy, so counts and shares are approximate.", "A shell's centre is the mean energy of the middle 80% of its filled states, over all its element's atoms, and its marks are the means around their 10% and 90% points. Its count includes its share of the bonds, so a formally empty shell has one too.", "Energies are from the Fermi level, and states are counted down to −12 eV. A shell may have gaps between its marks, so its centre is a mean and needn't be a level. Weight in a distant band can pull a mark far out, and the centre too.", "Densities of states are of both spins, and are converged to about 5%, except beside narrow peaks and in dips. Those at the Fermi level are averaged over about 0.1 eV, so beside a steep edge they take in its tail.", "The empty d shell of Sr is projected on for the shares, and not for the counts.", "The d shell of Sr is wide enough to take in part of the neighbours' states, so its weight at the Fermi level can be too high."], "caution": "Some of these results are doubtful; see the notes after them.", "values": {"filled_shells": {"Pd 4d": {"electrons_per_atom": 9.7, "centre_eV": -2.58, "lower_mark_eV": -3.7, "upper_mark_eV": -1.7}, "Ag 4d": {"electrons_per_atom": 9.9, "centre_eV": -4.86, "lower_mark_eV": -5.5, "upper_mark_eV": -4.1}}, "states_at_the_fermi_level_per_eV_per_atom": 0.37, "mean_states_per_eV_per_atom_in_ranges_from_the_fermi_level": {"−1.5 to 0 eV": 0.37, "−0.3 to 0 eV": 0.38, "0 to 0.3 eV": 0.37, "0 to 1.5 eV": 0.5}, "shares_at_the_fermi_level_percent": {"Sr 4d": 43, "Pd 4d": 8, "Ag 4d": 4, "the rest": 45}, "states_at_the_fermi_level_per_eV_per_atom_of_its_element": {"Sr 4d": 0.45, "Pd 4d": 0.16, "Ag 4d": 0.031}}, "structure": {"cell": {"a": 7.445, "b": 4.399, "c": 8.682, "beta": 91.99}, "sites": [["Sr", "2m", 0.264, 0, 0.5999], ["Sr", "2m", 0.277, 0, 0.1383], ["Pd", "2n", 0.4155, 0.5, 0.362], ["Ag", "1b", 0, 0.5, 0], ["Ag", "2n", 0.0448, 0.5, 0.3371], ["Ag", "2n", 0.3531, 0.5, 0.8752]], "relaxed_in": "r²SCAN", "starting_structure": "a calculated one from the Alexandria database"}, "ground_state": {"method": "r²SCAN", "program": "our DFT code", "energy_above_hull_meV_per_atom": 62, "magnetic_order": "none"}, "notes_on_the_results": {"notes": ["Within 1.5 eV of the Fermi level the density of states, per eV and atom and averaged over about 0.1 eV, is highest (0.85) at +1.40 eV. Within 1.5 eV of the Fermi level it is lowest (0.25) at +0.40 eV.", "The rest of the states lies in shells that aren't named, such as most elements' outer s, or in no orbital, as between the atoms. At the Fermi level it is so large that the named shells are a poor description. Most metals' empty p shells aren't projected on, so their neighbours' counts and shares take in part of that weight."]}, "run_times": {"this_property": ["Our DFT code, r²SCAN single point with density of states, 2 runs (11 atoms, 160 k-points, 1,080-point k-mesh for the density of states): 54 to 55 s each on 16 vCPUs (AMD EPYC).", "Of these, the runs added for the analysis of the shells (methods run: r²SCAN) used 14 vCPU-minutes.", "Of these, the runs added for the analysis of the Fermi level (methods run: r²SCAN) used 15 vCPU-minutes.", "A calculation may also rest on runs that weren't added for it."]}}